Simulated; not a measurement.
{"formula": "CeFe2TiO6", "space_group": "P2_1/c", "property": "orbital make-up of the electronic states", "method": {"name": "r²SCAN+U (U = 1 eV on Ce, 2.5 eV on Fe and 1.4 eV on Ti), with Löwdin's projections of the states", "program": "dft", "known_error": "We haven't tested it with a U on an f shell, and without a U another choice of orbitals often changes a share by 10 to 60% of itself, and typically moves a centre by 0.1 eV, or by 0.3 for an early metal's d and 0.7 for a metal's p."}, "notes": ["The DFT code projects the states on free atoms' orbitals, made orthogonal by Löwdin's method, and our own script averages over energy, so counts and shares are approximate.", "A shell's centre is the mean energy of the middle 80% of its filled states, over all its element's atoms, and its marks are the means around their 10% and 90% points. Its count includes its share of the bonds, so a formally empty shell has one too.", "What a shell has below the lowest energy that is counted, as in the 2s bands of N, O and F, is left out, so its count can be short.", "Energies are from the valence-band top, and states are counted down to −12 eV. A shell may have gaps between its marks, so its centre is a mean and needn't be a level. Weight in a distant band can pull a mark far out, and the centre too.", "The U lowers the filled states of the shell that it acts on and raises the empty ones, so these figures depend on its size.", "The shares of the highest filled and the lowest empty state are means over any states that are degenerate with them. Those within 0.3 eV can differ, since a flatter band nearby can outweigh that state.", "The rest of the states lies in shells that aren't named, such as most elements' outer s, or in no orbital, as between the atoms. Most metals' empty p shells aren't projected on, so their neighbours' counts and shares take in part of that weight.", "The d shell of Ce is wide enough to take in part of the neighbours' states, so its weight in the filled states can be too high.", "These states are calculated without spin–orbit coupling, which would split Ce 4f.", "The remaining notes are on the crystal's structure and ground state.", "In our tests on oxides, the gap in r²SCAN with a U missed measured ones by 0.5 eV on average, and was about as often too wide as too narrow.", "r²SCAN+U can choose the wrong magnetic order, or give one to a crystal that really has none."], "caution": "The crystal's structure or ground state is in some doubt; see the notes after the results.", "structure": {"cell": {"a": 5.359, "b": 5.487, "c": 9.536, "beta": 124.25}, "sites": [["Ce", "2a", 0, 0, 0], ["Fe", "4e", 0.2446, 0.0285, 0.7319], ["Ti", "2d", 0.5, 0, 0.5], ["O", "4e", 0.1361, 0.1528, 0.4557], ["O", "4e", 0.2565, 0.6989, 0.4019], ["O", "4e", 0.3976, 0.117, 0.2732]], "relaxed_in": "r²SCAN+U (U = 1 eV on Ce, 2.5 eV on Fe and 1.4 eV on Ti)", "starting_structure": "a calculated one from the Alexandria database"}, "values": {"filled_shells": {"Ce 5d": {"electrons_per_atom": 1.4, "centre_eV": -4.49, "lower_mark_eV": -6.1, "upper_mark_eV": -2.2}, "Ce 4f": {"electrons_per_atom": 0.9, "centre_eV": -2.43, "lower_mark_eV": -4.5, "upper_mark_eV": -0.6}, "Fe 3d": {"electrons_per_atom": 6.1, "centre_eV": -3.54, "lower_mark_eV": -5.8, "upper_mark_eV": -0.4}, "Ti 3d": {"electrons_per_atom": 1.9, "centre_eV": -4.39, "lower_mark_eV": -5.9, "upper_mark_eV": -2.2}, "O 2p": {"electrons_per_atom": 4.9, "centre_eV": -3.57, "lower_mark_eV": -5.7, "upper_mark_eV": -1.6}}, "shares_within_0.3_eV_of_the_valence_band_top_percent": {"Fe 3d": 80, "O 2p": 12, "Ce 4f": 5, "Ti 3d": 1, "Ce 5d": 1, "the rest": 1}, "shares_within_0.3_eV_of_the_conduction_band_bottom_percent": {"Ce 4f": 96, "O 2p": 2, "Ti 3d": 1, "Fe 3d": 1}, "shares_of_the_highest_filled_state_percent": {"Fe 3d": 79, "O 2p": 14, "Ce 4f": 4, "Ce 5d": 1, "Ti 3d": 1, "the rest": 1}, "shares_of_the_lowest_empty_state_percent": {"Ce 4f": 96, "Ti 3d": 2, "Fe 3d": 1, "O 2p": 1}}, "ground_state": {"method": "r²SCAN+U", "program": "dft", "energy_above_hull_meV_per_atom": 136, "magnetic_order": "antiferromagnetic"}, "notes_on_the_results": {"notes": ["The remaining notes are on the crystal's structure and ground state.", "The lowest calculated mixture of competing phases rests on the fitted energy of Fe, with which that metal's compounds are usually off by 0.1 eV for each of its atoms, and seldom by over 0.3. Alloys and other metal-rich compounds of Fe are left out in r²SCAN+U, and one of them might lower the mixture.", "The electrons with a U may settle in several states, and this is the lowest that a search found in this cell."]}, "run_times": {"this_property": ["r²SCAN+U single point with density of states (20 atoms, 100 k-points, 770-point k-mesh for the density of states, spin-polarised): 3.3 min on 16 vCPUs (Intel Xeon)."]}}